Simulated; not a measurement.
{"capacitor": "A film of tetragonal (P4mm) BaTiO₃ (001), 13 cation planes thick, ending in BaO, at the polar bulk's lattice, between Pt(001) electrodes", "model": "It's a periodic stack at 0 K, which starts as one domain with abrupt, coherent interfaces, though the search may move their outermost anions. One slab of the electrode joins the film's top to the next image's bottom, which shorts the capacitor. The cell's area is 15.7 Å², each plane has 1 of the film's cations, and the electrodes are strained onto it. All but three planes at each face of the film move sideways as one, so in its middle the octahedra can't tilt, nor the film polarise in its plane. Each electrode is centred on the fourfold axis of a simple perovskite's cell, and the stack is held to whatever symmetry it has.", "method": "Plane-wave PAW DFT in VASP 6.6.1 at 520 eV, with 6 irreducible k-points, Gaussian smearing of 0.15 eV and no spin. For each face the learned potential PET-MAD proposed structures, from the registries that keep a simple perovskite's fourfold axis, at one orientation of the electrode. Where it found several low ones, they were ranked by three DFT steps each, in a film of 9 cation planes whose middle was held as in the bulk. The whole stack's atoms and its third cell vector were then relaxed in r²SCAN+rVV10, with PET-MAD proposing the steps. Every other method is a single point on that structure. A barrier is the distance from the Fermi level to the film's band edge, extrapolated to its outermost cations along the straight line of the electrostatic potential at its middle's atoms, whose slope is the field. In a polar (001) fluorite that line is fitted with a tail from each face, which falls to 31% a plane, so its field is the one that the middle would have without the faces' distortions. r²SCAN+rVV10's edges are those of a crystal that repeats the film's middle, on a Γ-centred mesh and without spin–orbit coupling. Each other method's edges are those, moved by its difference from r²SCAN+rVV10 in the bulk. r²SCAN+rVV10, PBEsol, LDA and RPBE, whose gaps are too small, are each self-consistent in the whole stack, as is TASK, whose gap is wider. The values with HSE06's edges keep r²SCAN+rVV10's potential and Fermi level in the stack. The polarisation is the Berry phase of the crystal that repeats the middle, and the displacement field adds the electrons' response to the film's field, by PBEsol's optical permittivity. A layer's offset is null where it lacks a fifth or more of the bulk's anions. A contact is a pair within 1.2 times the sum of its covalent radii, and isn't a bond where anions lie between two metals.", "known_errors": "These ideal interfaces miss our marks against measured ones, which are rough, oxidised and full of defects. Our 52 barriers with HSE06's edges are a mean of 0.6 eV (28%) off, counting three that we couldn't calculate as wholly wrong, and their changes between electrodes 0.47 eV (94%), with 71% of signs right. In GaN the Fermi level always came out too near the valence band, by up to 1.2 eV. In our own tests, HSE06 in the whole stack differed from its edges alone by a mean of 0.15 eV, and by up to 0.7 (25%). An electrode twice as thick moved two stacks' barriers by up to 0.07 eV (3%), and Quantum ESPRESSO matched VASP's PBEsol barriers to a mean of 0.01 eV (under 1%). The barriers' changes on switching also miss our mark. Eight are a mean of 0.7 eV (130%) from measured ones, which is worse than guessing no change. SrRuO₃'s screening length on BaTiO₃ is 2.1 and 3.4 times two measured ones. An electrode twice as thick moved two stacks' changes by 0.05 eV (14 and 10%). Faces of nearly the same energy can have very different barriers, and the search can miss a lower one. Between HfO₂, Hf₀.₅Zr₀.₅O₂ and ZrO₂ on one electrode, beyond the usual shift between those films, 30% of the barriers differed by over 0.25 eV (14% of their mean), and the worst by 2.5 eV, which can reverse the change on switching. So such a difference may come from the face that was found, and not from the film or electrode.", "numerical_checks": "The relaxation took 6 DFT points, and left a largest force of 0.023 eV/Å. A single point with spin ended with no moment over 0.05 µB. A finer k-mesh moves PBEsol's barriers by up to 0.040 eV (2.2% of its gap), and the voltage across the film from 0.375 to 0.414 V (by 10%).", "the_film's_bulk": {"lattice": "stress-free", "atoms_in_its_cell": 5, "that_cell's_r²SCAN+rVV10_edges_A": [3.965, 3.965, 4.061], "angles_deg": [90.0, 90.0, 90.0], "gaps_eV": {"r²SCAN+rVV10": 2.23, "PBEsol": 1.83, "LDA": 1.78, "RPBE": 1.91, "TASK": 2.62, "HSE06": 3.33}, "the_polar_phase's_r²SCAN+rVV10_polarisation_across_the_film_uC_per_cm2": 34.4, "its_PBEsol_optical_permittivity": 5.65}, "the_electrodes": {"crystal": "fcc Pt", "face": "Pt(001)", "r²SCAN+rVV10_bulk_a_b_c_A": [3.935, 3.935, 3.935], "principal_strains_to_fit_the_film_percent": [0.8, 0.8], "atomic_planes": 5, "atoms_in_its_first_plane": {"Pt": 2}}, "on_switching": {"about": "The downward state is the upward one inverted. Each electrode keeps one registry in both polarities, but its bonding can change. The effective screening length is ε₀ times the barrier's change over the displacement field's, and is negative where that bonding outweighs the imperfect screening.", "either_electrode": {"electron_barrier_with_the_polarisation_pointing_away_less_towards_it_eV": {"r²SCAN+rVV10": -0.43, "PBEsol": -0.38, "LDA": -0.34, "RPBE": -0.38, "TASK": -0.48, "the_methods_agree_in_sign": "yes", "PBEsol_on_a_finer_k-mesh": -0.41}, "r²SCAN+rVV10_effective_screening_length_A": -0.048}}, "polarised_upwards": {"outcome": "It stays polar, with 114% of the bulk's polarisation across its middle.", "between_the_outermost_cation_planes_A": 24.43, "barriers_at_the_bottom_and_top_eV": {"HSE06's edges on r²SCAN+rVV10's line-up": {"for_electrons": [0.98, 1.41], "for_holes": [2.36, 1.93]}, "r²SCAN+rVV10": {"for_electrons": [0.59, 1.02], "for_holes": [1.65, 1.21]}, "PBEsol": {"for_electrons": [0.46, 0.84], "for_holes": [1.37, 1.0]}, "LDA": {"for_electrons": [0.42, 0.75], "for_holes": [1.37, 1.03]}, "RPBE": {"for_electrons": [0.5, 0.87], "for_holes": [1.42, 1.05]}, "TASK": {"for_electrons": [0.76, 1.23], "for_holes": [1.88, 1.4]}, "PBEsol_on_a_finer_k-mesh": {"for_electrons": [0.47, 0.88], "for_holes": [1.37, 0.96]}}, "upward_field_in_the_film_MV_per_cm": {"r²SCAN+rVV10": 1.8, "PBEsol": 1.5, "LDA": 1.4, "RPBE": 1.5, "TASK": 2.0}, "r²SCAN+rVV10_in_the_middle": {"upward_polarisation_of_its_structure_at_no_field_uC_per_cm2": 39.1, "upward_displacement_field_uC_per_cm2": 40.0, "strain_across_the_film_percent": 0.5}, "r²SCAN+rVV10_cation_planes_from_the_bottom": {"height_A": [0.0, 2.01, 3.99, 6.1, 8.07, 10.19, 12.16, 14.26, 16.24, 18.35, 20.33, 22.45, 24.43], "cations'_offset_above_their_layer's_anions_A": [0.36, 0.13, 0.17, 0.16, 0.16, 0.16, 0.15, 0.16, 0.16, 0.16, 0.16, 0.15, 0.19], "that_offset_in_the_bulk_A": [0.13, 0.14, 0.13, 0.14, 0.13, 0.14, 0.13, 0.14, 0.13, 0.14, 0.13, 0.14, 0.13], "states_at_the_Fermi_level_per_eV_and_cation": [0.013, 0.023, 0.0003, 0.0016, 1.1e-05, 0.00012, 7.9e-07, 3.8e-05, 1.5e-06, 0.00039, 0.00013, 0.0065, 0.019], "cations'_mean_Bader_charge_e": [1.5, 2.26, 1.57, 2.28, 1.57, 2.28, 1.56, 2.28, 1.57, 2.28, 1.57, 2.27, 1.54]}, "r²SCAN+rVV10_interfaces": {"bottom": {"outermost_cations_to_the_electrode's_first_plane_A": 2.67, "that_plane's_buckling_A": 0.45, "outermost_non-metals'_heights_beyond_those_cations_A": {"O": [0.36]}, "contacts_from_the_film_to_the_electrode": [{"pair": "O–Pt", "per_nm2": 6.4, "shortest_and_mean_A": [2.09, 2.09]}, {"pair": "Ba–Pt", "per_nm2": 31.8, "shortest_and_mean_A": [2.89, 3.56]}], "Bader_charge_of_the_electrode's_nearer_half_e_per_nm2": 0.0, "outermost_non-metals'_mean_Bader_charges_e": {"O": -1.17}, "search": "PET-MAD relaxed 4 structures, and DFT tried 2. In J/m² over the chosen one, as the mean of both polarities, they had 0.00, 0.37 in r²SCAN+rVV10, roughly, and 0.00, 0.12 on PET-MAD."}, "top": {"outermost_cations_to_the_electrode's_first_plane_A": 3.13, "that_plane's_buckling_A": 0.03, "outermost_non-metals'_heights_beyond_those_cations_A": {"O": [-0.19]}, "contacts_from_the_film_to_the_electrode": [{"pair": "Ba–Pt", "per_nm2": 31.8, "shortest_and_mean_A": [3.14, 3.98]}], "Bader_charge_of_the_electrode's_nearer_half_e_per_nm2": -1.81, "outermost_non-metals'_mean_Bader_charges_e": {"O": -1.22}, "search": "PET-MAD relaxed 4 structures, and DFT tried 2. In J/m² over the chosen one, as the mean of both polarities, they had 0.00, 0.37 in r²SCAN+rVV10, roughly, and 0.00, 0.12 on PET-MAD."}}, "r²SCAN+rVV10_structure": {"formula": "Ba7O19Ti6Pt10", "cell_A": [[3.965, 0.0, 0.0], [0.0, 3.965, 0.0], [0.0, 0.0, 38.006]], "atoms_x_y_z_A": "Pt 1.98 0.00 -4.66; Pt 3.97 1.98 -4.66; Pt 3.97 0.00 -2.89; Pt 1.98 1.98 -2.45; O 1.98 1.98 -0.36; Ba 3.97 3.97 0.00; O 1.98 3.97 1.88; O 3.97 1.98 1.88; Ti 1.98 1.98 2.01; O 1.98 1.98 3.83; Ba 0.00 3.97 3.99; O 1.98 0.00 5.94; O 0.00 1.98 5.94; Ti 1.98 1.98 6.10; O 1.98 1.98 7.92; Ba 0.00 0.00 8.07; O 1.98 0.00 10.02; O 0.00 1.98 10.02; Ti 1.98 1.98 10.19; O 1.98 1.98 12.01; Ba 0.00 0.00 12.16; O 1.98 0.00 14.10; O 0.00 1.98 14.10; Ti 1.98 1.98 14.26; O 1.98 1.98 16.08; Ba 0.00 0.00 16.24; O 1.98 0.00 18.19; O 0.00 1.98 18.19; Ti 1.98 1.98 18.35; O 1.98 1.98 20.17; Ba 0.00 0.00 20.33; O 1.98 0.00 22.30; O 3.97 1.98 22.30; Ti 1.98 1.98 22.45; O 1.98 1.98 24.24; Ba 0.00 3.97 24.43; Pt 1.98 1.98 27.54; Pt 0.00 0.00 27.57; Pt 1.98 0.00 29.47; Pt 0.00 1.98 29.47; Pt 1.98 1.98 31.39; Pt 3.97 0.00 31.42"}}, "run_times": ["r²SCAN+rVV10 relaxation of the film's bulk crystal in VASP (5 atoms): 494 s on 32 vCPUs (AMD EPYC).", "r²SCAN+rVV10, PBEsol, LDA, RPBE, TASK band edges of the film's bulk crystal in VASP (5 atoms): 51 s on 32 vCPUs (AMD EPYC).", "HSE06 band edges of the film's bulk crystal in VASP (5 atoms): 881 s on 32 vCPUs (AMD EPYC).", "r²SCAN+rVV10 Berry phases and PBEsol optical permittivity of the film's bulk crystal in VASP (5 atoms): 1,003 s on 32 vCPUs (AMD EPYC).", "r²SCAN+rVV10 relaxation of an electrode's bulk crystal in VASP (4 atoms): 309 s on 16 vCPUs (AMD EPYC).", "search for an interface's structure with the learned potential PET-MAD, 2 runs (27 atoms): 28 to 29 s each on 8 vCPUs (AMD EPYC).", "first relaxation of a capacitor with the learned potential PET-MAD, 3 runs (32 to 42 atoms): 14 to 16 s each on 8 vCPUs (AMD EPYC).", "r²SCAN+rVV10 relaxation of a capacitor in VASP, with steps from PET-MAD, 3 runs (32 to 42 atoms): 360 to 1,104 s each on 32 vCPUs (AMD EPYC, Intel Xeon).", "r²SCAN+rVV10 single point of a capacitor in VASP, with Bader charges by critic2 (42 atoms): 257 s on 32 vCPUs (AMD EPYC).", "PBEsol, LDA, RPBE single points of a capacitor in VASP (42 atoms): 221 s on 32 vCPUs (AMD EPYC).", "PBEsol single point of a capacitor in VASP (42 atoms): 176 s on 32 vCPUs (AMD EPYC).", "r²SCAN+rVV10 single point of a capacitor with spin in VASP (42 atoms): 502 s on 32 vCPUs (Intel Xeon).", "TASK single point of a capacitor in VASP (42 atoms): 368 s on 32 vCPUs (AMD EPYC).", "r²SCAN+rVV10 band edges and Berry phase of a crystal that repeats the film's middle in VASP (5 atoms): 96 s on 32 vCPUs (Intel Xeon)."]}